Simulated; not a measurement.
{"formula": "Hf2Zr3N4", "space_group": "P-3m1", "property": "Bader charges", "method": {"name": "r²SCAN, with Bader's analysis of the density", "program": "our DFT code", "known_error": "In our tests on over 100 crystals, our DFT code's and VASP's mean charges of an element differed by 0.01 e in the median, and by about 0.3 e at most, in perchlorates, where our DFT code's match a calculation with all the electrons."}, "notes": ["A Bader charge is not an oxidation state: in a salt it's usually smaller, and in an alloy it also counts how the atoms share the space.", "Our own script averages the atoms' charges, and gives any maximum of the density on a bond between two like atoms of a non-metal or metalloid to those atoms.", "Electrons between the atoms, as in an electride, count as an atom's unless the density has a maximum there.", "The values leave out spin–orbit coupling."], "caution": "Some of these results are doubtful; see the notes after them.", "values": {"mean_charges_e": {"Hf": 2.13, "Zr": null, "N": -1.97}, "mean_basin_volumes_Å3": {"Hf": 10.9, "Zr": 15.3, "N": 12.4}, "electrons_outside_the_atoms_per_formula_unit": null}, "structure": {"cell": {"a": 3.23, "c": 13.188}, "sites": [["Hf", "2d", "1/3", "2/3", 0.2012], ["Zr", "1a", 0, 0, 0], ["Zr", "2d", "1/3", "2/3", 0.5996], ["N", "2c", 0, 0, 0.2951], ["N", "2d", "1/3", "2/3", 0.8956]], "relaxed_in": "r²SCAN", "starting_structure": "a calculated one from the Alexandria database"}, "ground_state": {"method": "r²SCAN", "program": "our DFT code", "energy_above_hull_meV_per_atom": 39, "magnetic_order": "none"}, "notes_on_the_results": {"notes": ["The density has maxima away from the nuclei, whose 0.35 electrons per formula unit belong to no atom.", "Some are so faint that a small change of the density could remove them. Zr has +1.33 e with them and about +1.21 without, so its charge is not settled."]}, "run_times": {"this_property": ["Our DFT code, r²SCAN single point with Bader charges (9 atoms, 900 k-points): 25 s on 4 vCPUs (AMD EPYC)."]}}